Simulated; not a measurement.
{"formula": "ThPtAl4Ge2", "space_group": "R-3m", "property": "electric field gradients and quadrupole couplings", "method": {"name": "r²SCAN", "program": "dft", "known_error": "These runs use's own PAW data, which differ from the ground state's."}, "notes": ["The gradients are for atoms at rest. Vzz is the tensor's principal value of largest size. A coupling is the size of eQVzz/h, for the isotope's tabulated quadrupole moment Q (Stone, IAEA, INDC(NDS)-0833, 2021). A site's number counts its element's sites in the structure's order.", "Spin–orbit coupling is left out, which can move the gradients at and beside Th and Pt. In our tests it moved some heavy elements' by next to nothing, and Bi's in Bi₂Se₃ by over half.", "We haven't compared a gradient at Th and Pt with measurement, so the known error doesn't cover it."], "caution": "Some of these results are doubtful; see the notes after them.", "values": {"sites": {"Th": {"Vzz_1e21_V_per_m2": 7.35, "asymmetry": 0.0, "isotope": "229Th", "quadrupole_coupling_size_MHz": 553, "highest_NQR_line_MHz": 166}, "Pt": {"Vzz_1e21_V_per_m2": 5.58, "asymmetry": 0.0, "Vzz_axis": "along c (towards a neighbouring Al)"}, "Al1": {"Vzz_1e21_V_per_m2": 3.74, "asymmetry": 0.0, "isotope": "27Al", "quadrupole_coupling_size_MHz": 13.3, "highest_NQR_line_MHz": 3.98}, "Al2": {"Vzz_1e21_V_per_m2": -2.93, "asymmetry": 0.0, "isotope": "27Al", "quadrupole_coupling_size_MHz": 10.4, "highest_NQR_line_MHz": 3.12}, "Ge": {"Vzz_1e21_V_per_m2": -3.13, "asymmetry": 0.0, "isotope": "73Ge", "quadrupole_coupling_size_MHz": 14.8, "highest_NQR_line_MHz": 2.47}}}, "structure": {"cell": {"a": 4.202, "c": 31.554}, "sites": [["Th", "3a", 0, 0, 0], ["Pt", "3b", 0, 0, 0.5], ["Al", "6c", 0, 0, 0.1889], ["Al", "6c", 0, 0, 0.4208], ["Ge", "6c", 0, 0, 0.2752]], "relaxed_in": "r²SCAN", "starting_structure": "a guess, made by putting other elements into another crystal's structure, and relaxing or resizing it with learned potentials"}, "ground_state": {"method": "r²SCAN", "program": "dft", "energy_above_hull_meV_per_atom": 0, "magnetic_order": "none"}, "notes_on_the_results": {"notes": ["By Löwdin's projections in the DFT code, Pt's d orbitals hold 9.01 electrons, and dxy + dx²−y² − (dxz + dyz)/2 − dz² is +0.03, with z along the axis of Vzz. These counts move charge from anions to cations, so they compare only between sites with like neighbours, and to about 0.03 electron. A positive imbalance makes Vzz more positive, but uneven p orbitals, which aren't counted, often outweigh it.", "The gradient at Pt is what is left of large parts that cancel.", "At Th, Al1, Al2 and Ge, a coarser mesh of k-points may change the gradient by up to a quarter, or by 0.04 × 10²¹ V/m² where it is small."]}, "run_times": {"this_property": ["r²SCAN single point with electric field gradients (8 atoms, 2,646 k-points): 45 s on 4 vCPUs (Intel Xeon).", "r²SCAN single point with electric field gradients on a coarser k-mesh as a check (8 atoms, 1,250 k-points): 22 s on 4 vCPUs (Intel Xeon).", "r²SCAN single point (8 atoms, 675 k-points): 19 s on 4 vCPUs (Intel Xeon).", "Together these used 5.7 vCPU-minutes."]}}